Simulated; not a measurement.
{"what": "One Ar atom of 35 eV hits bare amorphous InGaZnO₄, along the normal, as an ion from a plasma would", "aimed_at": "a point 0.1 Å from the highest atom, which is O", "series": "Other records change one of the energy, the projectile, the angle, the aim and the surface.", "method": "Born–Oppenheimer dynamics on r²SCAN forces from plane-wave PAW DFT in VASP, at a cutoff of 400 eV, with the PAW files O_GW_new, Zn_GW, In_d_GW, Ga_d_GW, H_GW and Ar_GW, the Γ point, Gaussian smearing of 0.08 eV and no dipole correction. Our script moved the atoms by velocity Verlet, with a varying time step. The slab was relaxed in r²SCAN, to forces of 0.04 eV/Å, and starts at rest, with no thermal or zero-point motion. The Ar arrives as a neutral atom with 35 eV far from the surface, and stands for an ion that has been neutralised on its way in. The atoms at the slab's back are on weak springs, with friction and a mass of at least 16 daltons, so that they take up the shock as a deep solid would. Atoms over 6.1 Å to the side of the first contact have a weaker friction, which takes up what would have spread sideways, unless the projectile has touched them or they're off their sites. Spin-polarised states are tried as atoms come loose. They're also tried every 70 steps while a bond is broken. From 82 fs on, up to 32 more trials come every four steps while a recoil of B, C, N, O, S, Se, Mo or W that has been torn from its bonds has no moment, or has come back with a high spin (when a lower one is tried), and up to 20 of them every ten steps while a bond is broken and there's no spin. A torn recoil counts as loose. If a trial's state is lower, and the atom or group that gains the moment is loose, that gets the difference back as motion, having been pulled back by too high a state. Otherwise the difference is lost. Whatever comes clear of the slab is taken out of the cell, and its energy is corrected for the rest of its way by calculating it and the slab apart. The run ends 60 fs after the last atom had 1 eV or was on its way out, or at a limit of time or steps. It goes on for up to 510 fs after the hardest collision while a halogen, or a projectile heavier than He, is driven in and most of the energy is potential, since it may then rebound. If a bond has changed, an atom other than H is over 2 Å from its place, or the slab has gained or lost an atom, it's then relaxed with its back held, which is a sudden quench. But this flight was stopped early, at 364 fs, and wasn't relaxed, so its greatest and closest values are those up to then.", "surface": "The slab was cut from a glass that the learned potential PET-MAD-S 1.6 quenched from the melt, and that r²SCAN+rVV10 relaxed to zero stress. Its lower part is held, and carries three split water molecules. That potential placed the water, and annealed the slab, and r²SCAN+rVV10 then chose among several forms. This is one patch of 1.2 nm² of one glass, whose sites differ from each other and from other patches'. For this impact it was repeated sideways, to 2 times the area. The cell is Ga₂₄In₂₄Zn₂₄O₁₀₂H₁₂, over 233 Å², and 11.4 Å thick. Here only 40 atoms count as its back, and the rest are free.", "known_errors": "This is one trajectory, and no yield or mean. The first collision changes smoothly with the aim and the energy, but what leaves and what damage stays can change wholly with a shift of a few tenths of an Å, as a real surface's vibrations would bring. The surface is undamaged, where one under a plasma is soon disordered. The electrons stay in their ground state, so an ion's neutralisation energy and any heating of the electrons are left out. Along the part of its path that lies no more than 1 Å outside the slab, Lindhard and Scharff's formula puts the projectile's loss to them at 0.2 eV (under 1% of its energy), which is only a rough guide for so slow an atom. The usual cells' sizes and frictions were tested with the learned potential NEP89 and a ZBL repulsion, on 780 impacts of Ar at 25 to 75 eV on 13 surfaces, against cells of about 800 to 1,500 atoms, which for the amorphous ones were wider but no deeper. The projectile's fate was the same in 97%, and the energy that it kept differed by a mean 0.4% of the impact's. Where either cell lost an atom off its top, both lost as many in about 70%. The counts of broken bonds differed by 28% of their mean. This sort of impact hasn't been checked against measurements.", "doubts": ["Some of these results are doubtful; see the notes after them."], "depths": "Depths count down from the host's top, which is the highest atom of its own elements in the slab at rest, outside any loose molecule, and are negative above that. Bonds are judged by distance.", "first_atoms_near_the_line_of_flight_in_r²SCAN": [{"atom": "O", "depth_Å": 0.0, "off_the_line_by_Å": 0.03, "bonded_to": "1 Ga and 1 In", "its_shortest_bond_Å": 1.78, "Bader_charge_e": -1.15}, {"atom": "Ga", "depth_Å": 1.21, "off_the_line_by_Å": 1.34, "bonded_to": "4 O", "its_shortest_bond_Å": 1.78, "Bader_charge_e": 1.83}, {"atom": "In", "depth_Å": 1.18, "off_the_line_by_Å": 1.6, "bonded_to": "4 O", "its_shortest_bond_Å": 1.98, "Bader_charge_e": 1.8}, {"atom": "O", "depth_Å": 2.6, "off_the_line_by_Å": 1.04, "bonded_to": "1 Ga and 2 In", "its_shortest_bond_Å": 1.91, "Bader_charge_e": -1.28}], "outcome_in_r²SCAN": "The Ar is reflected, and keeps 0.23 eV (0.7% of its energy). Nothing else leaves within 364 fs. The computing time ran out before the impact was over, so the slab wasn't relaxed.", "the_trajectory_in_r²SCAN": {"fs": 364, "steps": 181, "the_projectile's_greatest_depth_Å": 0.05, "its_closest_approaches_Å": {"Ga": 2.33, "In": 2.35, "O": 1.33}, "falls_to_a_lower_electronic_state": ["0.08 eV at 76 fs"], "what_came_clear": [{"what": "Ar", "through": "the top", "clear_after_fs": 355, "kinetic_energy_far_away_eV": 0.23, "degrees_from_the_normal": 38, "turned_by_degrees": 142, "cost_of_the_rest_of_its_way_when_taken_out_eV": 0.03}], "greatest_kinetic_energy_of_one_of_the_slab's_atoms_eV": {"O": {"in_the_trajectory": 21.83, "from_a_head-on_collision_of_two_free_atoms": 28.59}, "In": {"in_the_trajectory": 4.6, "from_a_head-on_collision_of_two_free_atoms": 26.81}, "Ga": {"in_the_trajectory": 3.23, "from_a_head-on_collision_of_two_free_atoms": 32.42}, "Zn": {"in_the_trajectory": 0.63, "from_a_head-on_collision_of_two_free_atoms": 32.96}}, "where_the_energy_is_at_the_end_eV": {"the_motion_of_all_that_left": 0.23, "the_motion_of_all_that_stayed": 10.48, "potential_energy": 17.37, "taken_up_by_friction": 6.7, "lost_in_changes_of_electronic_state": 0.08, "lost_by_the_total's_error": 0.14}, "some_steps": {"columns": ["fs", "the projectile's depth, Å", "its kinetic energy, eV", "its nearest atom, Å", "the slab's kinetic energy, eV", "the potential energy, eV"], "rows": [[1.0, -3.32, 35.02, "O 3.32", 0.0, -0.02], [6.0, -2.67, 34.88, "O 2.67", 0.0, 0.12], [11.0, -2.02, 33.26, "O 2.03", 0.04, 1.69], [16.4, -1.38, 25.05, "O 1.50", 1.22, 8.75], [21.7, -0.88, 11.91, "O 1.34", 7.58, 15.55], [24.3, -0.71, 6.93, "O 1.43", 12.37, 15.74], [53.7, -0.09, 0.19, "In 2.54", 24.51, 10.34], [95.5, 0.03, 0.11, "O 3.29", 12.8, 22.02], [179.9, -0.06, 0.09, "O 2.74", 12.62, 20.56], [220.3, -0.37, 0.22, "O 2.90", 10.44, 21.5], [261.7, -0.77, 0.27, "O 3.31", 12.78, 17.88], [346.0, -1.57, 0.26, "O 3.55", 12.09, 16.27]]}}, "the_hardest_collision": {"about": "The step with the greatest force on the projectile, before anything had left. Its potential energy counts from the slab at rest and the projectile far away, and is a single point in each method on r²SCAN's structures.", "fs": 21.7, "depth_Å": -0.88, "nearest_atom": "O", "distance_Å": 1.34, "r²SCAN_force_eV_per_Å": 30.6, "the_projectile's_kinetic_energy_eV": 11.91, "potential_energy_eV": {"r²SCAN": 15.56, "r²SCAN+rVV10": 15.38, "PBEsol": 14.46, "RPBE": 15.91}, "the_methods'_spread": "1.45 eV, which is 4% of the impact's energy"}, "starting_structure": {"about": "36 atoms at and beneath the first contact, relaxed in r²SCAN. All places are in Cartesian Å, with x and y from the aim, and z from the host's top. The line of flight crosses x = y = 0 at z = -0.06.", "cell": [[-10.511, 10.751, 0.0], [-11.147, -10.751, 0.0], [0.0, 0.0, 25.4]], "r²SCAN_gap_on_these_k-points_eV": 2.0, "atoms": ["O -0.03 0.01 0.00", "O -3.99 4.00 -0.42", "O -0.96 2.99 -0.95", "O 3.34 -0.64 -0.99", "In 1.38 -0.80 -1.18", "Ga -0.64 1.17 -1.21", "Ga -2.82 2.94 -1.34", "O -2.53 1.07 -1.58", "Zn 0.25 4.18 -1.62", "O 1.94 4.85 -1.79", "O -1.99 -1.92 -2.03", "Zn -2.37 -3.76 -2.03", "O -4.25 -3.98 -2.21", "O 0.80 -2.38 -2.40", "Ga -3.10 -0.48 -2.41", "Zn 1.04 -4.21 -2.44", "O -4.85 -0.97 -2.57", "Ga 4.12 -0.62 -2.59", "O 0.63 0.83 -2.60", "O -1.04 -5.03 -2.61", "O -0.72 5.72 -2.61", "O -3.06 3.96 -2.88", "O 3.79 -2.20 -3.59", "In -0.72 -1.83 -3.81", "O 3.67 0.69 -3.82", "O -2.36 -0.47 -4.15", "O 1.98 -4.36 -4.20", "In 1.77 1.49 -4.23", "O -4.24 1.78 -4.25", "O 2.64 3.42 -4.57", "Ga 2.36 -2.60 -4.69", "O -1.38 -3.57 -4.96", "Ga -2.70 1.13 -5.02", "O 0.94 -1.37 -5.02", "O -0.95 1.64 -5.27", "In 0.01 -0.02 -6.59"]}, "notes_on_the_results": {"doubts": ["The run reached its limit of computing time at 364 fs, so more might yet have happened."]}, "run_times": ["r²SCAN relaxation in VASP, 2 runs (186 atoms): 4,363 to 9,011 s each on 32 vCPUs (AMD EPYC).", "single points of a free atom or molecule in VASP, in several spin states (r²SCAN) (1 atoms): 32 s on 16 vCPUs (AMD EPYC).", "a leg of a r²SCAN trajectory in VASP, 19 runs (187 atoms): 7,471 to 22,109 s each on 32 vCPUs (AMD EPYC, Intel Xeon).", "single points in VASP (r²SCAN, r²SCAN+rVV10, PBEsol, RPBE), 2 runs (186 to 187 atoms): 1,334 to 1,738 s each on 32 vCPUs (AMD EPYC, Intel Xeon).", "single points of a free atom or molecule in VASP, in several spin states (r²SCAN, r²SCAN+rVV10, PBEsol, RPBE) (1 atoms): 54 s on 16 vCPUs (AMD EPYC).", "r²SCAN single point in VASP, with Bader's charges by critic2 (186 atoms): 1,355 s on 32 vCPUs (AMD EPYC)."]}